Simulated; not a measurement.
{"formula": "CsCdRuBr6", "space_group": "C2", "property": "band gap", "method": {"name": "HSE06, without phonons or spin–orbit coupling", "program": "dft", "known_error": "In our one test on a magnet of a 4d or 5d metal HSE06's gap was about 2 eV wider than the measured one, and in 44 magnetic insulators of 3d metals it missed by 0.7 eV on average."}, "notes": ["The least direct gap is taken within one spin.", "HSE06's band edges were sought on its k-mesh, at points where the ground state's bands lie at or near their edges, and where its own levels pointed to a narrower gap. So a place that symmetry doesn't fix is usually taken from those bands, and is only rough.", "An atomic sphere holds only a third to three quarters of a 4d or 5d ion's spin.", "Coordinates of k are in the reciprocal axes of the conventional cell.", "The remaining notes are on the crystal's structure and ground state.", "r²SCAN+rVV10 can choose the wrong magnetic order, or give one to a crystal that really has none."], "caution": "The crystal's structure or ground state is in some doubt; see the notes after the results.", "values": {"band_gap_eV": 1.97, "gap_type": "indirect, but nearly direct", "valence_top_at": "zone-boundary point k = (0, 0, 0.5)", "conduction_bottom_at": "zone-boundary point k = (1, 0, −0.5)", "least_direct_gap_eV": 1.98, "least_direct_gap_at": "near k = (0.6, 0.09, −0.49)", "sizes_of_the_largest_moments_within_atomic_spheres_μB": {"Ru": 0.81}}, "structure": {"cell": {"a": 17.412, "b": 11.737, "c": 6.879, "beta": 112.81}, "sites": [["Cs", "2a", 0, 0, 0], ["Cs", "2b", 0, 0.4771, 0.5], ["Cd", "4c", 0.2469, 0.8202, 0.7284], ["Ru", "4c", 0.2488, 0.1556, 0.7635], ["Br", "4c", 0.154, 0.292, 0.8465], ["Br", "4c", 0.1557, 0.1673, 0.38], ["Br", "4c", 0.1574, 0.6612, 0.8495], ["Br", "4c", 0.1581, 0.5074, 0.2941], ["Br", "4c", 0.1591, 0.9971, 0.8036], ["Br", "4c", 0.1617, 0.8084, 0.2992]], "relaxed_in": "r²SCAN+rVV10", "starting_structure": "a calculated one from the Alexandria database"}, "ground_state": {"method": "r²SCAN+rVV10", "program": "dft", "energy_above_hull_meV_per_atom": 70, "band_gap_eV": 0.59, "magnetic_order": "ferromagnetic", "kind_of_order_is_decided_in_this_method": false}, "notes_on_the_results": {"notes": ["Both edges belong to the minority spin.", "The remaining notes are on the crystal's structure and ground state.", "The crystal's relaxation began in space group P312 with 9 atoms in the primitive cell, and didn't keep that symmetry.", "The ground state leaves out spin–orbit coupling, which is strong on Ru, and can change or remove the moments, and with them the order and any gap."]}, "run_times": {"this_property": ["HSE06 single point with band energies (18 atoms, 12 k-points, bands at 4 k-points, spin-polarised): 3.4 min on 32 vCPUs (Intel Xeon)."]}}